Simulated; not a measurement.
{"formula": "AlPS4", "space_group": "C2/m", "property": "effective masses", "method": {"name": "r²SCAN+rVV10 without spin–orbit coupling or phonons, as the bare bands' conductivity masses, averaged over each edge's carriers at 300 K", "program": "The DFT code and BoltzTraP2 26.3.1", "known_error": "In our tests against HSE06 with spin–orbit coupling, r²SCAN's mean masses were 8% off for the electrons of 12 semiconductors and 13% off for the holes of nine, which were mostly too light."}, "notes": ["The layers lie in the ab plane.", "A carrier's mass is the harmonic mean over directions.", "The distance to the next band is the least at one k-point, among the states within 0.1 eV of the edge.", "Coordinates of k are in the reciprocal axes of the conventional cell.", "The remaining notes are on the crystal's structure and ground state.", "The gap in r²SCAN+rVV10 is typically 20 to 30% too narrow, by our tests."], "structure": {"cell": {"a": 10.894, "b": 7.305, "c": 6.149, "beta": 91.36}, "sites": [["Al", "4g", 0, 0.2431, 0], ["P", "4i", 0.2015, 0, 0.8404], ["S", "4i", 0.1316, 0, 0.1516], ["S", "4i", 0.393, 0, 0.8084], ["S", "8j", 0.1329, 0.2317, 0.7036]], "relaxed_in": "r²SCAN+rVV10", "starting_structure": "a calculated one from the Open Quantum Materials Database"}, "values": {"electron_mass_mₑ": 0.66, "electron_masses_by_direction_mₑ": {"along a": 0.44, "along b": 0.53, "normal to the ab plane": 2.9}, "electron_mass_within_layers_mₑ": 0.48, "electron_density_of_states_mass_mₑ": 1.3, "effective_density_of_conduction_states_at_300_K_per_cm3": 3.6e+19, "conduction_bottom_at": "near k = (0.16, 0, −0.3)", "distance_to_the_next_conduction_band_eV": 0.13, "hole_mass_mₑ": 1.3, "hole_masses_by_direction_mₑ": {"at 13° from the normal to the bc plane": 0.74, "along b": 1.6, "at 13° from c": 3.9}, "hole_mass_within_layers_mₑ": 1.0, "hole_density_of_states_mass_mₑ": 2.6, "effective_density_of_valence_states_at_300_K_per_cm3": 1e+20, "valence_top_at": "near k = (0, 0.37, 0)", "distance_to_the_next_valence_band_eV": 0.18}, "ground_state": {"method": "r²SCAN+rVV10", "program": "dft", "energy_above_hull_meV_per_atom": 7, "magnetic_order": "none"}, "notes_on_the_results": {"notes": ["The remaining notes are on the crystal's structure and ground state.", "The crystal lies 7 meV per atom above another structure of this formula, one built by analogy with a form of GaPS₄, in space group P2_1/c."]}, "run_times": {"this_property": ["r²SCAN+rVV10 single point with band energies, 6 runs (12 atoms, 48 k-points): from 4 s (bands at 49 k-points) to 12 s (bands at 320 k-points) on 16 vCPUs, summing to 48 s.", "r²SCAN+rVV10 single point with band energies (12 atoms, 48 k-points, bands at 1 k-point): 8 s on 4 vCPUs (Intel Xeon).", "BoltzTraP2, band interpolation and Boltzmann transport (12 atoms, 6 bands, 618 irreducible k-points): 28 s on 4 vCPUs (AMD EPYC).", "Together these used 15 vCPU-minutes."]}}